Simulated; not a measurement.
{"formula": "VO", "space_group": "Pmmn", "property": "the band gap in LAK, TASK, mTASK or HLE17, semilocal stand-ins for a hybrid", "method": {"name": "a meta-GGA made for gaps, starting from the crystal as relaxed in r²SCAN+U (U = 1 eV on V)", "program": "VASP 6.6.1", "settings": {"functional": "mTASK"}, "run_in": "mTASK", "in_general": "Each meta-GGA is self-consistent on the ground state's structure and magnetic order, without spin–orbit coupling. In our tests against measured gaps, mean errors for s–p semiconductors and wide-gap insulators were: TASK +0.1 and −0.5 eV, mTASK +0.4 and +0.5, LAK −0.2 and −2.4, HLE17 −0.3 and −1.7, and r²SCAN −0.6 and −2.5. All were low for oxides with empty d shells, and TASK averaged −0.7 in oxides and fluorides. VASP gives the levels, and our own scripts find the band edges. Any check in GPAW calls Libxc through a wrapper of our own for LAK and HLE17, and makes some of its PAW files afresh.", "caveats": ["Real VO has many of both its V and its O sites empty. This is the ideal structure, with none empty."]}, "structure": {"origin_choice": 2, "cell": {"a": 3.149, "b": 4.299, "c": 2.958}, "sites": [["V", "2a", 0.25, 0.25, 0.2146], ["O", "2b", 0.25, 0.75, 0.2819]], "relaxed_in": "r²SCAN+U (U = 1 eV on V)", "starting_structure": "a calculated one from the Materials Project"}, "values": {"band_gap_in_mTASK_in_eV": 2.06, "excess_of_the_least_direct_gap_over_the_band_gap_in_mTASK_in_eV": 0.41}, "notes_on_the_results": {"notes": ["Band gap in mTASK, by VASP, on the structure and in the magnetic order that r²SCAN+U gave: 2.06 eV, indirect. The least direct gap is 2.48 eV. That is in the zone of the magnetic cell, which is twice as large as the crystal's primitive cell and folds its bands.", "Band gap in r²SCAN+U itself, by our DFT code in the ground state: 2.28 eV, indirect.", "Moments within atomic spheres in mTASK: V 2.27 μB (r²SCAN+U has 2.17)."]}, "run_times": {"this_calculation": ["VASP, mTASK ground state and band-edge search, including its r²SCAN start (8 atoms, 120 k-points, spin-polarised): 9.8 min on 16 vCPUs (AMD EPYC)."]}}